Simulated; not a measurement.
{"formula": "Ti2W5", "space_group": "R-3m", "property": "surface energy and work function", "of": {"face": "(0 0 0 1)", "terminations": ["Ti, with W at 0.85 Å beneath it as cut", "W, with W at 0.80 Å beneath it as cut"]}, "method": {"name": "r²SCAN on a slab", "program": "dft", "known_error": "In our r²SCAN tests, work functions were 0.2 eV too low on average and up to 0.7 (37 faces of 16 crystals), and five elements' mean surface energies within 21% of measurement; compounds' are untested."}, "notes": ["The surface stress is rough: in our test on one face of a metal, it went from 0.8 to 1.9 N/m with the mesh and the thickness.", "The cut breaks 34.5 Ti–W (2.78 to 3.16 Å), 28.8 W–W (2.66 to 3.18 Å) and 5.8 Ti–Ti (2.82 Å) bonds per nm², for the two new faces together.", "The slab's two sides differ, so its energy and stress are their means, and any pair of numbers is in the order of the terminations.", "The slab is bare and stoichiometric. A learned potential (PET-OMat) chose its cut and starting positions, from which r²SCAN relaxed it, with its middle held. A reconstruction may have been missed, and no other thickness was tried.", "The values leave out spin–orbit coupling."], "structure": {"cell": {"a": 4.481, "c": 19.14}, "sites": [["Ti", "6c", 0, 0, 0.4264], ["W", "3a", 0, 0, 0], ["W", "6c", 0, 0, 0.1457], ["W", "6c", 0, 0, 0.2846]], "relaxed_in": "r²SCAN", "starting_structure": "a guess, made by putting other elements into another crystal's structure, and relaxing or resizing it with learned potentials", "slab": {"atoms": 14, "thickness_A": 12.8, "surface_cell": {"a": 4.48, "b": 4.48, "gamma": 120.0}}}, "values": {"mean_surface_energy_J_per_m2": 3.17, "work_function_eV": [3.57, 4.19], "mean_tensile_surface_stress_averaged_over_directions_N_per_m": 2.0, "outer_atoms_move_out_from_slab_middle_A": [{"Ti": -0.13}, {"W": -0.23}]}, "ground_state": {"method": "r²SCAN", "program": "dft", "energy_above_hull_meV_per_atom": 17, "magnetic_order": "none"}, "notes_on_the_results": {"notes": ["Another cut of this face gives 3.29 J/m², as the mean of its two sides."]}, "run_times": {"this_property": ["The learned potential PET-OMat, first guess at the structure, which DFT may not use (7 atoms): 8 s on 4 vCPUs (AMD EPYC).", "The learned potential PET-OMat, screening and relaxations of candidate slabs, 3 runs (at most 112 atoms): from 30 s (1 face) to 2.2 min (16 faces) on 16 vCPUs (AMD EPYC), summing to 3.3 min.", "r²SCAN relaxation in a fixed cell, 4 runs (cell with vacuum): from 16 s (14 atoms, 81 k-points, 6 steps) to 93 s (28 atoms, 81 k-points, 6 steps) on 16 vCPUs (Intel Xeon), summing to 3.1 min.", "r²SCAN single point, 2 runs (cell with vacuum): 58 s (35 atoms, 56 k-points) and 1.8 min (28 atoms, 104 k-points) on 16 vCPUs (Intel Xeon).", "r²SCAN single point, 5 runs: from 72 s (14 atoms, 169 k-points, cell with vacuum) to 3.8 min (7 atoms, 1,872 k-points) on 4 vCPUs (Intel Xeon), summing to 11 min.", "Together these used 3.2 vCPU-hours.", "These runs were for 4 cuts of its faces together."]}}